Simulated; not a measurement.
{"formula": "NaAg2SbCl6", "space_group": "R3", "property": "electric field gradients and quadrupole couplings", "method": {"name": "r²SCAN+rVV10", "program": "dft", "known_error": "In our tests on 74 crystals, 83 quadrupole couplings of various elements lay typically 10% from the measured ones, and within 25% four times in five, though small ones can be far off."}, "notes": ["The gradients are for atoms at rest. Vzz is the tensor's principal value of largest size. A coupling is the size of eQVzz/h, for the isotope's tabulated quadrupole moment Q (Stone, IAEA, INDC(NDS)-0833, 2021). A site's number counts its element's sites in the structure's order.", "Spin–orbit coupling is left out, which can move the gradients at and beside Sb. In our tests it moved some heavy elements' by next to nothing, and Bi's in Bi₂Se₃ by over half.", "The remaining notes are on the crystal's structure and ground state.", "r²SCAN+rVV10 puts Cu's and Ag's filled d levels too high, so such a compound's gap is typically 1 to 2 eV too narrow, and can close.", "With spin–orbit coupling a gap in r²SCAN+rVV10 is usually too narrow, so it needn't be nearer the real one than the gap without."], "caution": "Some of these results are doubtful; see the notes after them.", "values": {"sites": {"Na": {"Vzz_1e21_V_per_m2": 0.13, "asymmetry": 0.0, "isotope": "23Na", "quadrupole_coupling_size_MHz": 0.327, "highest_NQR_line_MHz": 0.163}, "Ag1": {"Vzz_1e21_V_per_m2": 2.29, "asymmetry": 0.0}, "Ag2": {"Vzz_1e21_V_per_m2": 4.59, "asymmetry": 0.0}, "Sb": {"Vzz_1e21_V_per_m2": -0.73, "asymmetry": 0.0, "isotope": "121Sb", "quadrupole_coupling_size_MHz": 9.62, "highest_NQR_line_MHz": 2.89}, "Cl1": {"Vzz_1e21_V_per_m2": 7.81, "asymmetry": 0.87, "Vzz_axis": "at 46° to its shortest bond (to Ag)", "isotope": "35Cl", "quadrupole_coupling_size_MHz": 15.4, "highest_NQR_line_MHz": 8.65}, "Cl2": {"Vzz_1e21_V_per_m2": 9.56, "asymmetry": 0.67, "Vzz_axis": "towards a neighbouring Sb", "isotope": "35Cl", "quadrupole_coupling_size_MHz": 18.9, "highest_NQR_line_MHz": 10.1}}}, "structure": {"cell": {"a": 6.924, "c": 18.053}, "sites": [["Na", "3a", 0, 0, 0], ["Ag", "3a", 0, 0, 0.2024], ["Ag", "3a", 0, 0, 0.7178], ["Sb", "3a", 0, 0, 0.5088], ["Cl", "9b", 0.0109, 0.6953, 0.0993], ["Cl", "9b", 0.0376, 0.3667, 0.265]], "relaxed_in": "r²SCAN+rVV10", "starting_structure": "a calculated one from the Alexandria database"}, "ground_state": {"method": "r²SCAN+rVV10", "program": "dft", "energy_above_hull_meV_per_atom": 37, "magnetic_order": "none"}, "notes_on_the_results": {"notes": ["By Löwdin's projections, Cl1's p orbital along the axis of Vzz holds 1.74 electrons, and the two across it 1.91 each on average; Cl2's p orbital along the axis of Vzz holds 1.70 electrons, and the two across it 1.91 each on average. These counts move charge from anions to cations, so they compare only between sites with like neighbours, and to about 0.03 electron. In our tests such counts followed large changes of a gradient, but not always those of about 10%.", "Where the asymmetry is near 1, Vzz's sign and axis say little."]}, "run_times": {"this_property": ["r²SCAN+rVV10 single point with electric field gradients (10 atoms, 196 k-points): 46 s on 4 vCPUs (Intel Xeon).", "r²SCAN+rVV10 single point (10 atoms, 196 k-points): 63 s on 4 vCPUs (Intel Xeon).", "Together these used 7.3 vCPU-minutes."]}}